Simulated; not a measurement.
{"fragment": "CH3CH2O", "formula": "C2H5O", "covered_by": "F*, 12 in the cell, or 11.6 a nm²", "face": "Ir(111)", "about": "Part of a network of reactions for the thermal atomic layer deposition of Ir on itself. The slab was cut from the crystal at rev-vdW-DF2's lattice (a = 3.859 Å), and is 11.1 Å thick, with its lowest 67% of atoms held. In rev-vdW-DF2's tests of this slab with Cl, CO and an adatom, a finer k-mesh than the energies' moved an energy of adsorption by up to 0.02 eV (1.0%), a wider cell (where the site was the same) by 0.05 eV (2.3%), and more held layers by 0.06 eV (2.9%), where the percentages are of those energies' mean size.", "method": "Plane-wave PAW DFT in our DFT code. rev-vdW-DF2 made the structures and vibrations, from starts that learned potentials proposed, and r²SCAN+rVV10, optB88-vdW and RPBE are single points on those structures. optB88-vdW is close kin to rev-vdW-DF2, so their agreement shows little. RPBE has no dispersion, so it binds large fragments too weakly, to the slab and to each other. A star marks what is adsorbed. Energies are electronic, with no zero-point energy unless they say so. PET-MAD ran with D3 dispersion. The slab is Ir96, with its lowest 64 atoms held, in a cell of 1.03 nm² by 30 Å, with a dipole correction. Its k-mesh is 2×2 shifted for structures and 3×3 shifted for energies, which are extrapolated from a Gaussian smearing of 0.2 eV. Each energy had a search for lower electronic states. rev-vdW-DF2's also tested for a magnet, and the other methods have spin only where it found one. In a bond or a structure the slab's atoms are marked (s) and the layer's (l), and z is from the slab's highest atom under the layer alone. Atoms count as bonded within 1.22 times the sum of their covalent radii plus 0.1 Å, and hollows of different stacking aren't told apart. Wavenumbers are with the slab held still, so by the reduced mass the stretch of a bond to one of its atoms is too low, by up to about half where that atom is much the lighter. The layer is held still too, so the stretch of a heavy atom's bond to one of its light atoms can be several times too low. The layer's copies are spectators, and whatever the equation names is added to them. Every structure has that same count, which stay whole on the slab but are arranged anew, and its energy is taken against the layer alone, as its own search arranged it, which needn't be the lowest way. What is added can squeeze the spectators into the rest of a small cell, which can cost more than on a wide face at this coverage. Only a metal atom that is added, bare or in a complex, may bond to spectators, and not if one of its ligands is their like. Any other bond to one counts as another species, and so as another step. Whether such a layer would form, or last at a process's temperature, isn't tested here.", "the_layer_alone_in_rev-vdW-DF2": {"copies_by_their_bonds": {"F to 1 Ir": 12}}, "known_errors": ["Against 9 binding energies of H, O and small molecules on Ru, Rh and Ir, derived from measurements, the mean absolute error was 0.33 eV (29% of the mean size) in rev-vdW-DF2, 0.49 (43%) in r²SCAN+rVV10, 0.33 (29%) in optB88-vdW and 0.29 (25%) in RPBE. In rev-vdW-DF2, all of them were too strong. RPBE's error is mostly that of NH₃ and two alkanes, which it binds too weakly or not at all. In rev-vdW-DF2, 7 differences between them of over 0.2 eV (0.61 on average) were 25% off, and 100% had the right sign. So rev-vdW-DF2 missed our pass mark (0.2 eV and 25%, with differences under 50% off and 85% right in sign). Trends between faces are barely tested. No measured case had a halogen, a precursor or a large ligand, or was on Mo or a compound.", "That check is of clean faces. Among spectators only two values were checked, water's binding among O on Ru and CO's barrier to burning among O on Rh (with 0.44 of a layer, against the measured 0.5), and the mean absolute error was 0.18 eV (20% of the mean size) in rev-vdW-DF2, 0.33 (37%) in r²SCAN+rVV10, 0.18 (21%) in optB88-vdW and 0.27 (30%) in RPBE. These are too few for a pass.", "A lower arrangement may exist. A fragment that is no step's reactant has seldom had such a start.", "Of 161 random states and tops on covered faces, a search twice as long from another seed found one lower by over 0.1 eV for 29 (18%), by 1.12 eV at most, and only a higher one for 25. It found one for 1 of the 2 that had none.", "In 14 random cases with no spin in the narrower cells, VASP's r²SCAN+rVV10 gave the saddles' heights over their two ends within 0.008 eV of this program's on average (1.0% of their mean size), and 0.04 eV at worst."], "search": "The learned potential PET-MAD relaxed 72 starts, and then 32 changes to the lowest. Some were set aside, as it bonded to a spectator (13 starts); it broke up (8 starts). Another learned potential relaxed the lowest again. DFT relaxed 5 of the proposed structures.", "reaction": "2 CH4(g) + H2O(g) → CH3CH2O* + 2.5 H2(g)", "its_energy_eV": {"covered": {"rev-vdW-DF2": 0.68, "r²SCAN+rVV10": 0.67, "optB88-vdW": 0.55, "RPBE": 2.0, "range": "1.45 eV, 149% of their mean size (0.13 eV without RPBE)", "signs": "agree"}, "clean": {"rev-vdW-DF2": 1.48, "r²SCAN+rVV10": 1.48, "optB88-vdW": 1.4, "RPBE": 2.64}}, "rise_from_the_clean_face_eV": {"rev-vdW-DF2": -0.8, "r²SCAN+rVV10": -0.81, "optB88-vdW": -0.86, "RPBE": -0.64, "range": "0.22 eV, 28% of their mean size (0.06 eV without RPBE)", "signs": "agree"}, "in_rev-vdW-DF2": {"bonded": "O to 3 Ir", "bonded_on_the_clean_face": "O to 3 Ir", "bonds_to_the_slab_Å": {"O8–Ir(s)": [2.16, 2.17, 2.17]}, "own_bonds_Å": {"C1–H2": 1.1, "C1–H3": 1.1, "C1–H4": 1.1, "C1–C5": 1.5, "C5–H6": 1.1, "C5–H7": 1.1, "C5–O8": 1.49}, "bader_charge_e": -0.19, "bader_charges_e": {"C1": 0.01, "H2": 0.05, "H3": 0.05, "H4": 0.05, "C5": 0.35, "H6": 0.1, "H7": 0.1, "O8": -0.89}, "work_function_eV": {"the_layer_alone": 8.29, "with_it": 7.31}, "wavenumbers_cm-1": "77 88 128 194 241 315 340 495 754 797 936 1064 1105 1234 1316 1357 1422 1424 1443 2937 2965 3007 3010 3035", "to_the_nearest_spectators_Å": ["H6–F(l) 2.35", "H7–F(l) 2.35", "H2–F(l) 2.38"], "structure_Å": "C1 0.00 0.00 3.40; H2 -0.92 0.51 3.07; H3 0.00 0.00 4.50; H4 -0.01 -1.05 3.08; C5 1.23 0.72 2.93; H6 1.27 1.78 3.20; H7 2.17 0.21 3.20; O8 1.25 0.72 1.44; Ir(s) -0.12 1.48 -0.06; Ir(s) 1.21 -0.84 -0.05; Ir(s) 2.59 1.50 -0.06; F(l) 1.23 3.74 1.90; F(l) 3.85 -0.79 1.90; F(l) -2.77 1.45 1.91"}, "run_times": ["a search for a fragment's layers with the learned potential PET-MAD (118 atoms): 2,085 s on 16 vCPUs (AMD EPYC).", "anneals by molecular dynamics, and relaxations with a learned potential, and not DFT (108 atoms): 127 s on one shared H100.", "relaxations with a learned potential, and not DFT, 2 runs (108 to 116 atoms): 1 s each on one shared H100.", "rev-vdW-DF2 relaxation of a slab in our DFT code, 9 runs (108 to 116 atoms): 71 to 481 s each on 16 vCPUs (AMD EPYC, Intel Xeon).", "rev-vdW-DF2 single point on a slab in our DFT code, with a search for lower electronic states, 4 runs (108 to 116 atoms): 86 to 1,709 s each on 16 vCPUs (AMD EPYC, Intel Xeon).", "a search for a fragment's poses with the learned potential PET-MAD (104 atoms): 699 s on 16 vCPUs (AMD EPYC).", "a search for a fragment's poses among spectators with the learned potential PET-MAD (116 atoms): 575 s on 16 vCPUs (AMD EPYC).", "r²SCAN+rVV10 single point on a slab in our DFT code, with a search for lower electronic states, 2 runs (108 to 116 atoms): 534 to 616 s each on 16 vCPUs (Intel Xeon).", "optB88-vdW single point on a slab in our DFT code, with a search for lower electronic states, 2 runs (108 to 116 atoms): 103 to 235 s each on 16 vCPUs (AMD EPYC, Intel Xeon).", "RPBE single point on a slab in our DFT code, with a search for lower electronic states, 2 runs (108 to 116 atoms): 83 to 105 s each on 16 vCPUs (AMD EPYC).", "rev-vdW-DF2 force constants of an adsorbate by finite differences in our DFT code, 2 runs (116 atoms): 968 to 2,640 s each on 16 vCPUs (AMD EPYC, Intel Xeon)."]}